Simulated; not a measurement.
{"formula": "SrCuF6", "space_group": "P-1", "property": "magnetocrystalline anisotropy and orbital moments", "method": {"name": "r²SCAN with spin–orbit coupling, by second variation with a local stand-in for r²SCAN's exchange–correlation kernel in the spins' response", "program": "dft", "known_error": "Our tests hardly cover such a crystal, and so don't give its error."}, "notes": ["These values belong to the calculated collinear order, which may well not be the real one, and another order would have others.", "Orbital moments are means over a site's atoms, within atomic spheres, in second variation, and positive where parallel to the atom's spin.", "The finest k-mesh has 720 points, with 113 empty bands and a smearing of 0.05 eV.", "The anisotropy is for 0 K, and includes the dipolar energy. We haven't tested the orbital moments against measurements.", "An element's sites are numbered as they come in the structure.", "The remaining notes are on the crystal's structure and ground state.", "r²SCAN can choose the wrong magnetic order, or give one to a crystal that really has none."], "caution": "Some of these results are doubtful; see the notes after them.", "structure": {"cell": {"a": 4.485, "b": 4.69, "c": 5.968, "alpha": 103.17, "beta": 127.47, "gamma": 81.5}, "sites": [["Sr", "1a", 0, 0, 0], ["Cu", "1g", 0, 0.5, 0.5], ["F", "2i", 0.0857, 0.5636, 0.2605], ["F", "2i", 0.2939, 0.1839, 0.5568], ["F", "2i", 0.3961, 0.7477, 0.8227]], "relaxed_in": "r²SCAN", "starting_structure": "a calculated one from the Alexandria database"}, "values": {"anisotropy_constant_MJ_per_m3": 0.16, "anisotropy_energy_meV_per_magnetic_atom": 0.098, "easy_axis": "[1 0.61 0.82]", "hard_axis": "[−0.84 1 −0.44]", "direction_is_clear_of_the_known_error": null, "orbital_moments_μB": {"spins along [1 0.61 0.82]": {"Cu": 0.01}, "spins along [1 −0.05 −0.90]": {"Cu": 0.037}}}, "ground_state": {"method": "r²SCAN", "program": "dft", "energy_above_hull_meV_per_atom": 0, "magnetic_order": "antiferromagnetic"}, "notes_on_the_results": {"notes": ["In the calculated order, spins are opposed in all of the Cu–Cu pairs at 4.49 Å and in all at 4.69 Å. The real crystal's pattern can be another.", "These values may be far off, even in sign, since it is an insulator whose Cu has 4 of one spin's d orbitals, and 3 of the other's, over 80% full.", "Spin–orbit coupling is added to the collinear state by second variation. In r²SCAN the spin moments within atomic spheres are Cu ±0.55, F3 ±0.19 μB. Without spin–orbit coupling, and on a rough k-mesh, the gap is about 0.3 eV.", "The easiest direction comes out as [1 0.61 0.82]. Spins along [1 −0.05 −0.90] cost 0.098 meV per magnetic atom more, and along [−0.84 1 −0.44], the hardest, 0.127. The barrier between the first two is K = 0.161 MJ/m³. In our tests on insulators semilocal functionals have missed by as much as this K, so which direction is easiest is in some doubt.", "In meV per magnetic atom, the energy along [1 −0.05 −0.90] less that along [1 0.61 0.82] is made of +0.092 from spin–orbit coupling in second variation and +0.006 from the dipolar fields of every atom's moment, an anion's too (without a sample's shape). Half the change in each element's spin–orbit energy is Sr +0.000, Cu +0.090, F +0.005. That splits what two elements cause together equally between them, and would add up to the first part if second order were exact.", "The remaining notes are on the crystal's structure and ground state.", "The crystal's relaxation moved far from the starting structure.", "Without a U, the gap in r²SCAN of a compound with moments on an open d shell can be several times too narrow."]}, "run_times": {"this_property": ["r²SCAN single point with force-theorem magnetic anisotropy, 2 runs (16 atoms, 90 k-points, spin-polarised): 44 s and 2.1 min (720-point k-mesh for the non-self-consistent bands) on 16 vCPUs (AMD EPYC).", "pymatgen, Ewald sums of magnetic dipoles: 2 s on 4 vCPUs (AMD EPYC).", "Together these used 45 vCPU-minutes."]}}